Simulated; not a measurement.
{"formula": "LaTa(PO4)2(SO4)", "space_group": "Cc", "property": "refractive index and optical absorption", "method": {"name": "r²SCAN by independent particles, moved to HSE06's gap, without excitons, local fields, phonons or spin–orbit coupling", "program": "dft", "known_error": "In our tests on 54 crystals with direct gaps over 1.2 eV, it missed the refractive index measured below the gap by 3% on average, while Abbe numbers were about a quarter too high, and absorption near the edge was often only half the measured."}, "notes": ["r²SCAN misplaces the f levels of La, so the transitions from or to them are unreliable.", "The onsets share the error of HSE06's gap. In our tests on 35 oxides of early transition metals to which it gave over 4 eV, HSE06's gap was always wider than the measured one, mostly an edge of absorption, by 1.0 eV on average.", "Coordinates of k are in the reciprocal axes of the conventional cell.", "The remaining notes are on the crystal's structure and ground state.", "In a wide-gap oxide of Ti, V, Nb, Ta, Mo or W, the gap in r²SCAN is typically 0 to 15% below the measured edge of absorption, by our tests."], "caution": "The crystal's structure or ground state is in some doubt; see the notes after the results.", "structure": {"cell": {"a": 16.023, "b": 9.001, "c": 9.28, "beta": 126.73}, "sites": [["La", "4a", -0.0049, 0.2486, 0.0025], ["Ta", "4a", 0.2204, 0.26, 0.7788], ["P", "4a", 0.1443, 0.4772, 0.4327], ["P", "4a", 0.4701, 0.3444, 0.0876], ["S", "4a", 0.241, 0.0682, 0.1189], ["O", "4a", 0.0643, 0.438, 0.9315], ["O", "4a", 0.0685, 0.2405, 0.6295], ["O", "4a", 0.103, 0.3611, 0.2898], ["O", "4a", 0.1711, 0.1604, 0.1301], ["O", "4a", 0.2174, 0.4113, 0.9232], ["O", "4a", 0.2191, 0.3985, 0.6221], ["O", "4a", 0.218, 0.0929, 0.6235], ["O", "4a", 0.2239, 0.0906, 0.9427], ["O", "4a", 0.3489, 0.0962, 0.2677], ["O", "4a", 0.3718, 0.252, 0.9364], ["O", "4a", 0.4643, 0.5037, 0.5153], ["O", "4a", 0.4729, 0.3467, 0.2514]], "relaxed_in": "r²SCAN", "starting_structure": "a calculated one from the Materials Project"}, "values": {"refractive_index_at_long_wavelengths": 1.66, "electronic_permittivity": 2.76, "refractive_index_at_589_nm": 1.69, "refractive_index_at_589_nm_by_polarisation": {"along b": 1.68, "at 11° from c": 1.68, "at 48° from a": 1.7}, "birefringence_at_long_wavelengths": 0.018, "birefringence_at_589_nm": 0.021, "abbe_number": 38, "onset_of_direct_absorption_at_1_per_μm_eV": 5.07, "onset_above_band_gap_eV": 0.29, "onset_of_direct_absorption_at_10_per_μm_eV": 5.3, "direct_absorption_at_589_nm_per_μm": 0, "efficiency_of_an_ideal_solar_cell_0.5_μm_thick_by_direct_absorption_percent": 0.0}, "ground_state": {"method": "r²SCAN", "program": "dft", "energy_above_hull_meV_per_atom": 65, "magnetic_order": "none"}, "notes_on_the_results": {"notes": ["Every transition is moved up by 1.14 eV, which makes the least direct gap 4.79 eV, as in HSE06. That is also its band gap.", "The transition across r²SCAN's least direct gap, at the zone-boundary point k = (1, 0, 0), is weak: its Kane energy 2|p|²/m is 0.04 eV, as a mean over polarisations. The first transition at that point whose mean Kane energy is 1 eV or more lies 1.19 eV higher.", "Some polarisation reaches 1 per μm at 4.82 eV, and at 5.14 eV all of them do, a spread of 0.31 eV. The first polarisation lies at 8° from c and the last at 8° from c, 16° apart. In between, the strongest absorption falls back to 0.60 per μm, at 5.04 eV.", "Up to 12 eV, the mean ε₂, smoothed by 0.1 eV, has peaks of 1.8 at 5.9 eV and 1.6 at 7.5 eV.", "The remaining notes are on the crystal's structure and ground state.", "The crystal's relaxation moved far from the starting structure."]}, "run_times": {"this_property": ["HSE06 single point (34 atoms, 2×2×2 k-mesh): 24 s on 16 vCPUs (Intel Xeon).", "r²SCAN single point with independent-particle optics (34 atoms, 3×3×3 k-mesh, 256 bands, k·p interpolation between the k-points): 4.7 min on 4 vCPUs (Intel Xeon).", "r²SCAN single point with independent-particle optics (34 atoms, 3×3×3 k-mesh, 1 k-point for the optics, 96 empty bands): 38 s on 16 vCPUs (Intel Xeon).", "Together these used 35 vCPU-minutes."]}}